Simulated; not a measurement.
{"formula": "CdSO4", "space_group": "Cmcm", "property": "Seebeck coefficient against doping and temperature", "of": {"carriers": "holes"}, "method": {"name": "Boltzmann equation at a constant relaxation time, on r²SCAN's bands with spin–orbit coupling", "program": "The DFT code and BoltzTraP2 26.3.1", "known_error": "In our only tests with gaps over 1 eV in r²SCAN, on three oxides and TiCoSb, whose gaps reach 2.2 eV, it fell short of all 14 measured coefficients, typically by a third."}, "notes": ["BoltzTraP2 interpolated the bands from 150 k-points that symmetry leaves distinct, and misses further points near the edges by about 2 meV.", "Each mass is that of one parabolic band with as many holes and the same conductivity or Seebeck coefficient.", "The values without an axis are for grains of all orientations side by side.", "While one sign of carrier conducts, the coefficient depends on how the relaxation time changes with energy, and not on its length. The second set of values has scattering in proportion to the density of states, which in doped crystals missed measurements by more, nearly always falling short, and sometimes had the wrong sign.", "Doping only moves the Fermi level in the static crystal's bands, which is crude at 10²¹ per cm³. Phonon drag and polarons are left out, and whether the crystal can be so doped or so heated isn't calculated.", "The remaining notes are on the crystal's structure and ground state.", "The gap in r²SCAN is typically 20 to 30% too narrow, by our tests."], "structure": {"cell": {"a": 5.346, "b": 8.223, "c": 7.178}, "sites": [["Cd", "4a", 0, 0, 0], ["S", "4c", 0, 0.36, 0.25], ["O", "8f", 0, 0.2644, 0.0783], ["O", "8g", 0.2274, 0.4673, 0.25]], "relaxed_in": "r²SCAN", "starting_structure": "a calculated one from the Materials Project"}, "values": {"net_doping_per_cm3": [1e+18, 1e+19, 1e+20, 1e+21], "seebeck_coefficient_microvolt_per_K": {"300 K": [584, 388, 207, 99], "600 K": [719, 522, 329, 164], "900 K": [787, 588, 392, 207]}, "seebeck_coefficient_with_scattering_by_density_of_states_microvolt_per_K": {"300 K": [503, 307, 129, 26], "600 K": [615, 417, 226, 75], "900 K": [688, 490, 294, 120]}, "seebeck_coefficient_by_axis_microvolt_per_K": {"a": {"300 K": [558, 361, 177, 65], "600 K": [681, 484, 292, 146], "900 K": [775, 577, 382, 213]}, "b": {"300 K": [610, 414, 235, 117], "600 K": [748, 550, 355, 177], "900 K": [799, 601, 404, 211]}, "c": {"300 K": [594, 397, 215, 99], "600 K": [723, 525, 331, 162], "900 K": [782, 583, 386, 198]}}, "conductivity_over_relaxation_time_1e18_per_ohm_m_s": {"300 K": [0.015, 0.14, 1.4, 12], "600 K": [0.012, 0.12, 1.2, 10], "900 K": [0.0098, 0.098, 0.97, 8.9]}, "conductivity_over_relaxation_time_by_axis_1e18_per_ohm_m_s": {"a": {"300 K": [0.016, 0.16, 1.5, 7.8], "600 K": [0.01, 0.1, 0.95, 6.9], "900 K": [0.0073, 0.073, 0.71, 6.1]}, "b": {"300 K": [0.011, 0.12, 1.2, 13], "600 K": [0.012, 0.12, 1.2, 12], "900 K": [0.011, 0.11, 1.1, 10]}, "c": {"300 K": [0.016, 0.16, 1.5, 14], "600 K": [0.014, 0.14, 1.3, 12], "900 K": [0.011, 0.11, 1.1, 10]}}, "fermi_level_below_the_valence_band_top_eV": {"300 K": [-0.11, -0.05, 0.02, 0.14], "600 K": [-0.29, -0.17, -0.04, 0.11], "900 K": [-0.5, -0.32, -0.14, 0.06]}, "conductivity_mass_in_electron_masses": {"300 K": [1.9, 2.0, 2.0, 2.4], "600 K": [2.4, 2.4, 2.4, 2.7], "900 K": [2.9, 2.9, 2.9, 3.2]}, "seebeck_mass_in_electron_masses": {"300 K": [2.0, 2.0, 2.2, 3.5], "600 K": [2.9, 2.9, 3.0, 3.5], "900 K": [3.2, 3.2, 3.3, 3.4]}, "highest_power_factor_over_relaxation_time_1e10_W_per_m_K2_s": {"300 K": 11, "600 K": 28, "900 K": 38}, "doping_at_that_power_factor_per_cm3": {"300 K": 1e+21, "600 K": 1e+21, "900 K": 1e+21}, "seebeck_coefficient_at_that_power_factor_microvolt_per_K": {"300 K": 99, "600 K": 164, "900 K": 207}, "with_a_coefficient_of_at_least_100_microvolt_per_K": {"highest_power_factor_over_relaxation_time_1e10_W_per_m_K2_s": {"300 K": 11}, "doping_at_that_power_factor_per_cm3": {"300 K": 9e+20}, "seebeck_coefficient_at_that_power_factor_microvolt_per_K": {"300 K": 101}}, "gap_of_these_bands_eV": 3.8}, "ground_state": {"method": "r²SCAN", "program": "dft", "energy_above_hull_meV_per_atom": 0, "magnetic_order": "none"}, "notes_on_the_results": {"notes": ["The bands have a gap of 3.80 eV, against a gap of 3.80 eV without spin–orbit coupling.", "Within 0.3 eV of their top, the valence bands have maxima at the zone-boundary point k = (0, 1, 0) (one valley) and at the zone-boundary point k = (0, 1, 0) (one valley, 0.12 eV lower). Here k is in the reciprocal axes of the conventional cell. Valleys with a barrier of under 15 meV between them count as one.", "The highest power factor is sought among the dopings of 10¹⁷ to 10²¹ per cm³ that give the coefficient the carriers' own sign, and leave the Fermi level within 0.5 eV of the gap. At 300, 600 and 900 K it is still rising at one of those limits. At 300 K its coefficient is under 100 μV/K in size, so the carriers' own conduction of heat would leave a poor thermoelectric."]}, "run_times": {"this_property": ["r²SCAN+SOC single point with band energies, 3 runs (12 atoms, 60 k-points): from 15 s (bands at 29 k-points) to 31 s (bands at 52 k-points) on 16 vCPUs (Intel Xeon), summing to 76 s.", "BoltzTraP2, band interpolation and Boltzmann transport (12 atoms, 7 bands, 150 irreducible k-points): 6 s on 4 vCPUs (AMD EPYC).", "BoltzTraP2, band interpolation and search for valleys (12 atoms, 7 bands, 150 irreducible k-points): 2 s on 4 vCPUs (AMD EPYC).", "Together these used 21 vCPU-minutes."]}}